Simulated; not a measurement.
{"formula": "Ca2IrAl3", "space_group": "P6_3/mmc", "property": "electron–phonon coupling and superconductivity", "method": {"name": "Harmonic phonons and their coupling to the electrons by linear response in PBEsol, with spin–orbit coupling, and then the isotropic Eliashberg equations, with an assumed μ* of 0.13, the conventional value (arXiv:cond-mat/9604124), which we take at the phonons' root mean square energy", "program": "dft", "known_error": "In our tests on 11 heavy superconductors it gave 0.4 to 3.4 times the measured transition temperatures, and typically 0.8 times."}, "notes": ["The mesh of phonons stands for a supercell 11 Å wide. The electrons' smearing of 0.4 eV, with which the phonons were calculated, can hide a weak charge-density wave. For the sums over the Fermi surface, the phonons and their coupling were interpolated onto a much denser mesh.", "A transition temperature of zero means that none was found down to 0.1 K.", "Our own script gets the gap at 0 K, which is Δ and not 2Δ, from the isotropic transition by Mitrović's fit, the coherence length from that gap, and the penetration depth from λ and the plasma energy, as means over directions for a crystal without defects.", "It's in PBEsol since we don't run r²SCAN's linear response with spin–orbit coupling."], "caution": "Some of these results are doubtful; see the notes after them.", "structure": {"cell": {"a": 5.571, "c": 8.706}, "sites": [["Ca", "4f", "1/3", "2/3", 0.0537], ["Ir", "2a", 0, 0, 0], ["Al", "6h", 0.841, 0.682, 0.25]], "relaxed_in": "r²SCAN", "starting_structure": "a calculated one from the Open Quantum Materials Database"}, "values": {"electron_phonon_coupling_lambda": 0.37, "lambda_by_the_element_that_moves": {"Ca": 0.12, "Ir": 0.08, "Al": 0.17}, "three_lowest_branches_share_of_lambda_percent": 11, "most_strongly_coupled_share_of_the_zone_that_gives_half_of_lambda_percent": 41, "superconducting_temperature_K": 0.18, "superconducting_temperature_at_other_mu_star_K": {"0.10": 0.52, "0.16": 0}, "superconducting_temperature_anisotropic_K": 0.26, "superconducting_temperature_by_mcmillans_formula_K": 0.21, "superconducting_temperature_by_allen_and_dynes_formula_K": 0.21, "superconducting_gap_meV": 0.027, "london_penetration_depth_nm": 77, "coherence_length_nm": 2100, "sommerfeld_coefficient_with_phonon_enhancement_mJ_per_K2_per_mol_of_formula_units": 9.7, "states_of_both_spins_at_fermi_level_per_eV_per_atom": 0.5, "plasma_energy_eV": 3.0, "root_mean_square_fermi_speed_1e6_m_per_s": 0.36, "coupling_weighted_logarithmic_mean_phonon_energy_meV": 21, "coupling_weighted_root_mean_square_phonon_energy_meV": 25, "lambda_times_mean_square_phonon_energy_meV2": 220, "phonon_energy_below_which_half_of_lambda_lies_meV": 22, "highest_phonon_energy_meV": 49}, "ground_state": {"method": "r²SCAN", "program": "dft", "energy_above_hull_meV_per_atom": 0, "magnetic_order": "none"}, "notes_on_the_results": {"notes": ["The values aren't for the structure given, but for the one to which it relaxes again in PBEsol without spin–orbit coupling, where its volume is 1.8% smaller.", "The density of states is averaged over much less than 0.1 eV, and a mean over that range differs from it.", "The anisotropic transition temperature is from equations that let the gap vary over the Fermi surface, and follow the density of states away from the Fermi level. At a quarter of that temperature, the middle 90% of the states at the Fermi level have gaps of 0.018 to 0.050 meV, a spread of 89% of their mean. With a transition under 1 K, that spread is unsure, and isn't among the values.", "With an eighth of the points on the mesh for the Fermi surface, λ comes out within 1%, and the transition within 0.1 K. The full mesh's density of states is within 3% of the converged one. The phonons' own mesh wasn't refined."]}, "run_times": {"this_property": ["PBEsol single point, 2 runs (12 atoms): 8 s (48 k-points) and 21 s (486 k-points) on 4 vCPUs (Intel Xeon).", "PBEsol relaxation (12 atoms, 245 k-points, 5 steps): 17 s on 4 vCPUs (Intel Xeon).", "PBEsol+SOC DFPT electron–phonon coupling with its ground state, Boltzmann resistivity and Eliashberg equations (12 atoms, 6×6×6 k-mesh, 2×2×2 q-mesh, 16×16×16 fine k- and q-mesh): 28 min on 60 vCPUs (Intel Xeon).", "Together these used 28 vCPU-hours."]}}